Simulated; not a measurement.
{"formula": "Ho5Ir3", "space_group": "P6_3/mcm", "property": "plasma frequency and Fermi velocity", "method": {"name": "r²SCAN", "program": "Our DFT code and BoltzTraP2 26.3.1", "known_error": "In our tests on 28 metals, its plasma frequencies missed the measured ones by 13% in the median and were mostly too high, most of all in the magnets Fe and FeSn, at 1.7 and 2.6 times the measured."}, "notes": ["BoltzTraP2 interpolated the bands from 832 irreducible k-points. The sums over the Fermi surface are at 300 K, without spin–orbit coupling. The plasma frequency is Drude's, unscreened. All electrons are taken to have one mean free path λ, which isn't calculated. Correlations that make electrons heavier are left out.", "The remaining notes are on the crystal's structure and ground state.", "A real form can lie above another if it is made at high pressure or temperature. DFT can also misrank two forms, as r²SCAN puts rutile above anatase, and hcp Co above bcc.", "Ho is calculated as trivalent, with its 4f electrons held in the core, so their moment and levels are left out. Its PAW file is pslibrary's, regenerated with an added f projector that was set by agreement with VASP.", "The ground state's values with spin–orbit coupling are our DFT code's without it, plus the changes that VASP finds in r²SCAN, since our DFT code can't add it with our PAW files that hold 4f electrons in the core."], "values": {"plasma_frequency_eV": 2.25, "rms_fermi_velocity_1e5_m_per_s": 2.93, "resistivity_times_mean_free_path_1e-16_ohm_m2": 31.2, "lowest_plasma_frequency_eV": 2.17, "highest_plasma_frequency_eV": 2.41, "resistivity_times_mean_free_path_along_best_axis_1e-16_ohm_m2": 26.4, "resistivity_times_mean_free_path_along_worst_axis_1e-16_ohm_m2": 34.2}, "structure": {"cell": {"a": 8.235, "c": 6.161}, "sites": [["Ho", "4d", "1/3", "2/3", 0], ["Ho", "6g", 0.2631, 0, 0.25], ["Ir", "6g", 0.6122, 0, 0.25]], "relaxed_in": "r²SCAN", "starting_structure": "a calculated one from the Materials Project"}, "ground_state": {"method": "r²SCAN", "program": "our DFT code", "energy_above_hull_meV_per_atom": 47, "magnetic_order_without_4f_moments": "none"}, "notes_on_the_results": {"notes": ["The plasma frequency is 2.17 eV in the ab plane and 2.41 along c, with a root mean square of 2.25. On their own k-mesh, these sums have 0.51 states per eV and atom at the Fermi level.", "The resistivity times λ is 34.2 × 10⁻¹⁶ Ω m² in the ab plane and 26.4 along c, with a harmonic mean of 31.2.", "The remaining notes are on the crystal's structure and ground state.", "The crystal lies 47 meV per atom above another structure of this formula, one from the Materials Project in space group P4/ncc."]}, "run_times": {"this_property": ["Our DFT code, r²SCAN single point with band energies, 9 runs (16 atoms, 175 k-points): from 16 s (bands at 35 k-points) to 52 s (bands at 320 k-points) on 16 vCPUs, summing to 5.3 min.", "BoltzTraP2, band interpolation and Boltzmann transport, 5 runs (16 atoms): from 4 s (11 bands, 35 irreducible k-points) to 10 s (10 bands, 832 irreducible k-points) on 4 vCPUs (Intel Xeon), summing to 28 s.", "Together these used 86 vCPU-minutes."]}}